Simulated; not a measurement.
{"formula": "C17H16BrNO3S", "space_group": "P-1", "property": "orbital make-up of the electronic states", "method": {"name": "r²SCAN+rVV10, with Löwdin's projections of the states", "program": "our DFT code", "known_error": "In our tests on 61 crystals, our DFT code and VASP agreed within 0.05 eV on a centre and 1 point on a share nine times in ten, but another choice of orbitals often changes a share by 10 to 60% of itself, and typically moves a centre by 0.1 eV, or by 0.3 for an early metal's d and 0.7 for a metal's p."}, "notes": ["Our DFT code projects the states on free atoms' orbitals, made orthogonal by Löwdin's method, and our own script averages over energy, so counts and shares are approximate.", "A shell's centre is the mean energy of the middle 80% of its filled states, over all its element's atoms, and its marks are the means around their 10% and 90% points. Its count includes its share of the bonds, so a formally empty shell has one too.", "Energies are from the valence-band top, and states are counted down to −12 eV. A shell may have gaps between its marks, so its centre is a mean and needn't be a level. Weight in a distant band can pull a mark far out, and the centre too.", "The shares of the highest filled and the lowest empty state are means over any states that are degenerate with them. Those within 0.3 eV can differ, since a flatter band nearby can outweigh that state.", "The rest of the states lies in shells that aren't named, such as most elements' outer s, or in no orbital, as between the atoms.", "These states are calculated without spin–orbit coupling, which would split Br 4p.", "The remaining notes are on the crystal's structure and ground state.", "In a crystal of molecules, the gap in r²SCAN+rVV10 was typically 35 to 45% narrower than by G₀W₀ in our tests."], "caution": "Some of these results are doubtful; see the notes after them.", "structure": {"cell": {"a": 8.066, "b": 8.732, "c": 12.279, "alpha": 96.3, "beta": 90.48, "gamma": 116.67}, "sites": [["C", "2i", 0.0281, 0.3161, 0.1535], ["C", "2i", 0.0326, 0.4777, 0.1752], ["C", "2i", 0.0632, 0.961, 0.2761], ["C", "2i", 0.1214, 0.2097, 0.4018], ["C", "2i", 0.1353, 0.2846, 0.0739], ["C", "2i", 0.142, 0.3699, 0.4491], ["C", "2i", 0.1476, 0.6095, 0.1173], ["C", "2i", 0.169, 0.9576, 0.3812], ["C", "2i", 0.2055, 0.1233, 0.451], ["C", "2i", 0.2508, 0.4188, 0.0179], ["C", "2i", 0.248, 0.4425, 0.5486], ["C", "2i", 0.26, 0.5834, 0.0393], ["C", "2i", 0.3091, 0.194, 0.5499], ["C", "2i", 0.3284, 0.3538, 0.5976], ["C", "2i", 0.346, 0.9553, 0.3378], ["C", "2i", 0.3706, 0.0453, 0.2357], ["C", "2i", 0.387, 0.7294, 0.9804], ["H", "2i", 0.0564, 0.502, 0.7653], ["H", "2i", 0.0661, 0.1541, 0.7504], ["H", "2i", 0.0785, 0.4382, 0.4108], ["H", "2i", 0.0872, 0.8452, 0.4226], ["H", "2i", 0.129, 0.1576, 0.0567], ["H", "2i", 0.1471, 0.734, 0.1309], ["H", "2i", 0.2668, 0.5673, 0.5873], ["H", "2i", 0.3326, 0.3943, 0.955], ["H", "2i", 0.3369, 0.8265, 0.9793], ["H", "2i", 0.3247, 0.8227, 0.3163], ["H", "2i", 0.3726, 0.127, 0.5898], ["H", "2i", 0.3997, 0.6838, 0.8961], ["H", "2i", 0.4389, 0.1859, 0.2559], ["H", "2i", 0.4456, 0.0083, 0.1734], ["H", "2i", 0.4649, 0.0238, 0.3972], ["H", "2i", 0.5266, 0.794, 0.0216], ["O", "2i", 0.1838, 0.9874, 0.1901], ["O", "2i", 0.2151, 0.0073, 0.8486], ["O", "2i", 0.2179, 0.7869, 0.7019], ["N", "2i", 0.0212, 0.1081, 0.3049], ["S", "2i", 0.1171, 0.8517, 0.7738], ["Br", "2i", 0.471, 0.4504, 0.7337]], "relaxed_in": "r²SCAN+rVV10", "starting_structure": "a measured one from the Crystallography Open Database"}, "values": {"filled_shells": {"C 2p": {"electrons_per_atom": 2.8, "centre_eV": -5.13, "lower_mark_eV": -9.6, "upper_mark_eV": -1.5}, "H 1s": {"electrons_per_atom": 0.7, "centre_eV": -5.8, "lower_mark_eV": -10.2, "upper_mark_eV": -2.9}, "O 2p": {"electrons_per_atom": 4.7, "centre_eV": -4.09, "lower_mark_eV": -7.9, "upper_mark_eV": -1.9}, "N 2p": {"electrons_per_atom": 3.5, "centre_eV": -5.47, "lower_mark_eV": -10.8, "upper_mark_eV": -0.7}, "S 3p": {"electrons_per_atom": 1.5, "centre_eV": -7.73, "lower_mark_eV": -10.7, "upper_mark_eV": -4.6}, "Br 4p": {"electrons_per_atom": 5.0, "centre_eV": -2.65, "lower_mark_eV": -5.7, "upper_mark_eV": -1.2}}, "shares_within_0.3_eV_of_the_valence_band_top_percent": {"C 2p": 56, "N 2p": 20, "Br 4p": 17, "O 2p": 4, "H 1s": 1, "the rest": 2}, "shares_within_0.3_eV_of_the_conduction_band_bottom_percent": {"C 2p": 80, "S 3p": 4, "H 1s": 3, "O 2p": 3, "N 2p": 1, "the rest": 9}, "shares_of_the_highest_filled_state_percent": {"C 2p": 55, "N 2p": 19, "Br 4p": 18, "O 2p": 4, "H 1s": 1, "the rest": 2}, "shares_of_the_lowest_empty_state_percent": {"C 2p": 77, "S 3p": 5, "H 1s": 3, "O 2p": 3, "N 2p": 1, "the rest": 9}}, "ground_state": {"method": "r²SCAN+rVV10", "program": "our DFT code", "energy_above_hull_meV_per_atom": 241, "magnetic_order": "none"}, "notes_on_the_results": {"notes": ["What a shell has below the lowest energy that is counted, as in the 2s bands of N, O and F, is left out, so its count can be short. That limit may run through a band here, so the marks and centres of H 1s, N 2p and S 3p may depend on it.", "The remaining notes are on the crystal's structure and ground state.", "Its volume ends 5% smaller than in the measured structure from which it began. The calculation leaves out thermal and zero-point expansion."]}, "run_times": {"this_property": ["Our DFT code, r²SCAN+rVV10 single point with density of states (78 atoms, 48 k-points, 280-point k-mesh for the density of states): 8.8 min on 16 vCPUs (Intel Xeon)."]}}